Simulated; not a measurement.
{"material": "amorphous Al₀.₇Zn₀.₃O₁.₃₅ on 4H-SiC", "family": "amorphous insulators on GaN and silicon carbide", "design": {"channel": "4H-SiC", "host": "Al", "guest": "Zn", "share": 0.3, "nitrogen": 0}, "what": "one cell of amorphous Al₀.₇Zn₀.₃O₁.₃₅", "formula": "Al38Zn16O73", "method": "Quenched from the melt with the learned potential PET-MAD, which also gave the vibrations, and relaxed with its cell in r²SCAN (our DFT code). The gap with vibrations is from one snapshot, so its difference from the gap at rest is noisy. A gap is at Γ. It passes over one filled level for every 20 anions, and up to as many empty ones that are spread over fewer than ten atoms. Our DFT code is version 0.2.0, and VASP is version 6.6.1, in our patched build r10. PET-MAD gives forces in two ways, as the gradient of its energy and by a quicker direct prediction, which needn't agree with it. This cell was quenched with the gradient, and the glasses in the method's own check against measurements with the direct forces. The optical permittivity is from r²SCAN in VASP.", "check_against_measurements": {"summary": "Barriers for holes were compared with 18 photoemission values from three groups, mostly of simple oxides on GaN. A change of insulator within one group's values was 0.63 eV off, against 1.03 eV for predicting no change, but among the metal oxides alone it was hardly better than predicting no change. Barriers for electrons failed the same check (1.6 eV off, no better than no change), and oxynitrides, the interface's own dipole and the other properties are unchecked.", "properties": {"barrier for holes": {"bar": "missed, with an error in a change of 0.63 eV, where 0.5 was allowed and predicting no change gives 1.03", "least_change_taken_as_resolved": "0.65 eV"}}, "failed": {"barrier for electrons": "an error in a change of 1.63 eV, against a bar of 0.50 and 1.60 for predicting no change"}}, "known_limit": "Against 12 measured cases on GaN and SiC, ten of this method's conduction edges were within about 0.8 eV, as often high as low. MgO's was about 3 eV too low, and that of an oxide of Al and Ti 1.5 eV too high. So a change in the barrier for electrons between insulators was no better than predicting none.", "caveats": ["By our own rule, a cell is partly crystallised if its cations' strongest Bragg peak is over half a perfect crystal's. Glassy ones have 0.15 to 0.4 of it, and some lie between.", "The hybrid's gaps of these glasses can miss those of real films by about 2 eV either way. Silica's is 9.9 eV against a measured 8.9 (Afanas'ev and Stesmans, 2000), and MgO's barriers on GaN are 2.3 eV for holes and 0.1 for electrons, against a measured 1.2 and 2.8 (Supardan and colleagues, 2019)."], "quench_ps": 13.8, "partly_crystallised": false, "density_g_cm3": 3.689, "optical_permittivity_zz": 2.956, "gap_ev": {"r2scan": 3.469, "hse06": 4.686, "dielectric_dependent_pbe0": 6.322, "dielectric_dependent_pbe0_with_vibrations": 6.066}, "cations": {"Al": {"anions_around": 4.368, "median_bond_angstrom": 1.786}, "Zn": {"anions_around": 4.062, "median_bond_angstrom": 1.969}}, "largest_force_left_ev_angstrom": 0.054, "structure_from_learned_potential": {"lattice_angstrom": [[11.35, 0.0, 0.0], [0.0, 11.35, 0.0], [0.0, 0.0, 11.35]], "sites_fractional": [["Zn", 0.5182, 0.4117, 0.7867], ["O", 0.7411, 0.6362, 0.1778], ["O", 0.2598, 0.0572, 0.4057], ["O", 0.7864, 0.1692, 0.0455], ["O", 0.7666, 0.8078, 0.3612], ["O", 0.5635, 0.7362, 0.4697], ["O", 0.8234, 0.0681, 0.7465], ["Al", 0.4716, 0.8621, 0.4603], ["O", 0.9603, 0.2141, 0.8541], ["Zn", 0.6473, 0.0579, 0.5039], ["O", 0.9528, 0.9561, 0.4419], ["O", 0.1564, 0.8965, 0.5795], ["O", 0.8959, 0.8023, 0.6017], ["O", 0.7899, 0.1579, 0.4767], ["Al", 0.905, 0.7061, 0.727], ["O", 0.9485, 0.7223, 0.8868], ["Al", 0.9346, 0.1608, 0.0015], ["Al", 0.0025, 0.9179, 0.5927], ["Zn", 0.4885, 0.9273, 0.7215], ["Zn", 0.719, 0.194, 0.7478], ["O", 0.6092, 0.2628, 0.8545], ["Al", 0.1107, 0.7779, 0.1939], ["Zn", 0.5407, 0.4904, 0.4397], ["Al", 0.3815, 0.1553, 0.1346], ["Al", 0.9374, 0.1112, 0.4701], ["Zn", 0.426, 0.2487, 0.5818], ["Al", 0.9887, 0.0815, 0.7626], ["Zn", 0.3178, 0.398, 0.2858], ["O", 0.7683, 0.4503, 0.007], ["Al", 0.2628, 0.1904, 0.7656], ["Al", 0.8105, 0.481, 0.3527], ["Al", 0.7468, 0.0832, 0.1665], ["Zn", 0.151, 0.0192, 0.0783], ["O", 0.5335, 0.569, 0.0917], ["Zn", 0.7382, 0.812, 0.5361], ["Zn", 0.9846, 0.297, 0.2716], ["Al", 0.9463, 0.8825, 0.9149], ["O", 0.7434, 0.7716, 0.7628], ["O", 0.055, 0.6545, 0.6804], ["O", 0.3648, 0.6933, 0.0385], ["Al", 0.0323, 0.3477, 0.825], ["O", 0.5873, 0.1952, 0.591], ["Al", 0.7406, 0.9375, 0.7612], ["O", 0.1253, 0.4058, 0.2666], ["Zn", 0.2004, 0.7495, 0.6587], ["O", 0.3182, 0.3387, 0.4753], ["Al", 0.2461, 0.7569, 0.9554], ["O", 0.6764, 0.5619, 0.3684], ["O", 0.1859, 0.3253, 0.8381], ["O", 0.6576, 0.936, 0.624], ["Al", 0.2629, 0.0055, 0.5515], ["Al", 0.7079, 0.2848, 0.5206], ["O", 0.1424, 0.5115, 0.4819], ["Al", 0.5666, 0.2721, 0.273], ["Al", 0.2985, 0.6815, 0.3866], ["O", 0.3735, 0.5423, 0.3726], ["O", 0.1873, 0.5896, 0.9043], ["O", 0.9715, 0.5716, 0.1021], ["O", 0.592, 0.7792, 0.9656], ["Al", 0.6538, 0.9224, 0.9719], ["O", 0.5588, 0.9662, 0.3906], ["O", 0.1521, 0.0844, 0.811], ["Al", 0.5117, 0.7241, 0.0868], ["Al", 0.8619, 0.4329, 0.6281], ["O", 0.2997, 0.4419, 0.1161], ["O", 0.6113, 0.3356, 0.4057], ["O", 0.4785, 0.167, 0.0155], ["O", 0.9347, 0.5806, 0.3397], ["Al", 0.2575, 0.4693, 0.8313], ["Al", 0.4898, 0.1517, 0.8606], ["Zn", 0.7708, 0.5029, 0.8479], ["O", 0.3064, 0.6681, 0.5432], ["O", 0.8504, 0.3998, 0.2237], ["O", 0.2566, 0.9172, 0.9921], ["O", 0.4055, 0.263, 0.765], ["Al", 0.3131, 0.49, 0.5322], ["O", 0.1655, 0.9164, 0.2203], ["O", 0.5492, 0.7905, 0.222], ["Al", 0.6139, 0.7061, 0.8221], ["O", 0.957, 0.7934, 0.2208], ["Al", 0.9124, 0.4258, 0.0699], ["O", 0.1667, 0.6701, 0.2979], ["O", 0.1152, 0.7405, 0.0449], ["Al", 0.8911, 0.6544, 0.2055], ["O", 0.4672, 0.4878, 0.5945], ["O", 0.863, 0.0305, 0.2429], ["O", 0.8406, 0.5632, 0.7047], ["Zn", 0.4731, 0.6581, 0.6145], ["O", 0.3988, 0.9329, 0.5762], ["Al", 0.0999, 0.5195, 0.6294], ["O", 0.263, 0.1513, 0.6123], ["O", 0.3504, 0.8266, 0.3621], ["Al", 0.2486, 0.9644, 0.8472], ["O", 0.8327, 0.4018, 0.4802], ["O", 0.2499, 0.8131, 0.8058], ["Al", 0.5522, 0.9725, 0.237], ["O", 0.7965, 0.9174, 0.9211], ["O", 0.3735, 0.0513, 0.8092], ["O", 0.4046, 0.0111, 0.2006], ["O", 0.9952, 0.0145, 0.0], ["O", 0.5991, 0.0042, 0.8471], ["O", 0.997, 0.2849, 0.0826], ["O", 0.0061, 0.0833, 0.6084], ["O", 0.396, 0.4764, 0.8923], ["O", 0.9828, 0.4607, 0.9187], ["Al", 0.671, 0.5029, 0.12], ["Al", 0.2907, 0.9583, 0.2949], ["O", 0.0342, 0.2072, 0.3991], ["Al", 0.6504, 0.7119, 0.3208], ["Al", 0.8855, 0.8995, 0.3158], ["O", 0.6169, 0.3631, 0.1592], ["Al", 0.087, 0.5362, 0.3404], ["O", 0.6529, 0.9662, 0.1159], ["O", 0.7499, 0.3394, 0.669], ["O", 0.4146, 0.2571, 0.2496], ["Zn", 0.6409, 0.2673, 0.0204], ["O", 0.624, 0.1314, 0.2478], ["O", 0.6142, 0.5534, 0.8223], ["Zn", 0.1952, 0.2199, 0.4515], ["O", 0.2433, 0.4863, 0.6789], ["Zn", 0.1745, 0.3277, 0.104], ["Al", 0.0417, 0.6157, 0.9627], ["O", 0.9952, 0.9218, 0.7721], ["O", 0.4957, 0.7585, 0.7414], ["Al", 0.3893, 0.5324, 0.0348], ["O", 0.008, 0.3989, 0.6761], ["O", 0.2303, 0.1671, 0.1054]]}, "structure_after_r2scan": {"lattice_angstrom": [[11.331, 0.145, -0.099], [0.145, 11.109, -0.179], [-0.099, -0.179, 11.591]], "sites_fractional": [["Zn", 0.5256, 0.4101, 0.7998], ["O", 0.7433, 0.6408, 0.1768], ["O", 0.2589, 0.0555, 0.4068], ["O", 0.7879, 0.1686, 0.049], ["O", 0.7665, 0.8126, 0.3584], ["O", 0.57, 0.7371, 0.4663], ["O", 0.8196, 0.0689, 0.7492], ["Al", 0.4743, 0.865, 0.4575], ["O", 0.9586, 0.215, 0.856], ["Zn", 0.649, 0.0574, 0.5049], ["O", 0.9539, 0.9545, 0.4421], ["O", 0.1532, 0.8947, 0.5782], ["O", 0.8898, 0.8012, 0.6001], ["O", 0.7882, 0.1577, 0.4775], ["Al", 0.905, 0.7101, 0.7275], ["O", 0.948, 0.7209, 0.8877], ["Al", 0.9333, 0.1613, 0.9986], ["Al", 0.9979, 0.9148, 0.5895], ["Zn", 0.487, 0.9288, 0.7172], ["Zn", 0.711, 0.1967, 0.7404], ["O", 0.6087, 0.2605, 0.8591], ["Al", 0.1117, 0.7768, 0.1946], ["Zn", 0.5415, 0.4984, 0.4346], ["Al", 0.3831, 0.1548, 0.1323], ["Al", 0.9376, 0.1135, 0.4728], ["Zn", 0.4247, 0.2521, 0.5877], ["Al", 0.9848, 0.0792, 0.7624], ["Zn", 0.3171, 0.3999, 0.2795], ["O", 0.767, 0.4471, 0.0124], ["Al", 0.2622, 0.1853, 0.7636], ["Al", 0.8133, 0.4788, 0.3534], ["Al", 0.7499, 0.0829, 0.1658], ["Zn", 0.1511, 0.0185, 0.0806], ["O", 0.534, 0.5689, 0.0911], ["Zn", 0.7338, 0.8096, 0.5319], ["Zn", 0.991, 0.2887, 0.2689], ["Al", 0.9451, 0.8832, 0.9136], ["O", 0.7417, 0.774, 0.7646], ["O", 0.0535, 0.6546, 0.6788], ["O", 0.3647, 0.6956, 0.0361], ["Al", 0.0312, 0.347, 0.8234], ["O", 0.5883, 0.2008, 0.5918], ["Al", 0.736, 0.94, 0.7627], ["O", 0.1293, 0.4021, 0.2684], ["Zn", 0.1987, 0.7472, 0.6586], ["O", 0.3195, 0.3357, 0.4789], ["Al", 0.2418, 0.7539, 0.9541], ["O", 0.6749, 0.5594, 0.3539], ["O", 0.1857, 0.3248, 0.8337], ["O", 0.653, 0.938, 0.6251], ["Al", 0.2584, 0.0031, 0.5486], ["Al", 0.7052, 0.2889, 0.5215], ["O", 0.1414, 0.5097, 0.4841], ["Al", 0.5683, 0.2738, 0.2735], ["Al", 0.2977, 0.6828, 0.3876], ["O", 0.3725, 0.5403, 0.371], ["O", 0.1838, 0.5863, 0.904], ["O", 0.9742, 0.5698, 0.1042], ["O", 0.5911, 0.7798, 0.964], ["Al", 0.6542, 0.924, 0.9714], ["O", 0.5558, 0.9707, 0.3897], ["O", 0.1491, 0.0816, 0.8065], ["Al", 0.5122, 0.7273, 0.0821], ["Al", 0.8613, 0.4345, 0.6302], ["O", 0.297, 0.4461, 0.1128], ["O", 0.6111, 0.3366, 0.4062], ["O", 0.477, 0.1671, 0.0153], ["O", 0.9347, 0.5809, 0.3408], ["Al", 0.2602, 0.4672, 0.8278], ["Al", 0.4888, 0.1498, 0.8634], ["Zn", 0.7836, 0.506, 0.857], ["O", 0.3055, 0.6687, 0.5404], ["O", 0.8549, 0.3974, 0.2249], ["O", 0.2554, 0.9173, 0.9898], ["O", 0.4054, 0.2593, 0.7655], ["Al", 0.3146, 0.4905, 0.5318], ["O", 0.17, 0.9165, 0.218], ["O", 0.5505, 0.7942, 0.2182], ["Al", 0.6156, 0.706, 0.8217], ["O", 0.9592, 0.7931, 0.2237], ["Al", 0.9117, 0.4239, 0.0734], ["O", 0.1652, 0.6691, 0.3006], ["O", 0.115, 0.7398, 0.0472], ["Al", 0.8932, 0.6535, 0.2086], ["O", 0.4706, 0.4901, 0.5863], ["O", 0.8673, 0.0334, 0.2441], ["O", 0.8414, 0.565, 0.7116], ["Zn", 0.4733, 0.6607, 0.6129], ["O", 0.3976, 0.9312, 0.5733], ["Al", 0.101, 0.515, 0.6292], ["O", 0.2571, 0.1506, 0.6129], ["O", 0.3536, 0.8251, 0.3603], ["Al", 0.2468, 0.9614, 0.8481], ["O", 0.8289, 0.4086, 0.4836], ["O", 0.2464, 0.8063, 0.8072], ["Al", 0.5567, 0.9726, 0.2374], ["O", 0.7958, 0.9225, 0.9219], ["O", 0.3697, 0.0487, 0.8109], ["O", 0.4065, 0.011, 0.2003], ["O", 0.9973, 0.0136, 0.9988], ["O", 0.5964, 0.0047, 0.8478], ["O", 0.9998, 0.2837, 0.0824], ["O", 0.998, 0.0831, 0.6116], ["O", 0.3971, 0.4754, 0.8942], ["O", 0.9757, 0.4605, 0.9188], ["Al", 0.672, 0.5027, 0.1257], ["Al", 0.2952, 0.9595, 0.2928], ["O", 0.0322, 0.2092, 0.404], ["Al", 0.6544, 0.7137, 0.3117], ["Al", 0.8855, 0.9015, 0.3165], ["O", 0.6195, 0.3621, 0.1634], ["Al", 0.0878, 0.5357, 0.3447], ["O", 0.6552, 0.9647, 0.115], ["O", 0.7517, 0.3407, 0.6677], ["O", 0.4169, 0.2594, 0.2464], ["Zn", 0.6419, 0.269, 0.0215], ["O", 0.6276, 0.1296, 0.2492], ["O", 0.6224, 0.5508, 0.8269], ["Zn", 0.1951, 0.2232, 0.4537], ["O", 0.2474, 0.4868, 0.6782], ["Zn", 0.1742, 0.3317, 0.1019], ["Al", 0.0397, 0.614, 0.9658], ["O", 0.9902, 0.9156, 0.7717], ["O", 0.496, 0.7583, 0.7416], ["Al", 0.3888, 0.5324, 0.0355], ["O", 0.0095, 0.3958, 0.6764], ["O", 0.231, 0.1681, 0.1065]]}, "run_times": ["r²SCAN and HSE06 on the channel's crystal in our DFT code (8 atoms): 8 s on 16 vCPUs (Intel Xeon).", "melt and quench of the insulator on the channel with PET-MAD, 10 runs (300 atoms): 1,037 to 1,788 s each on 16 vCPUs (AMD EPYC, Intel Xeon).", "r²SCAN relaxation of the stack in our DFT code, 10 runs (396 atoms): 313 to 825 s each on 16 vCPUs (Intel Xeon).", "melt, quench and vibrations of the glass with PET-MAD, on its energy's gradient, 6 runs (127 atoms): 3,914 to 4,303 s each on 4 vCPUs (AMD EPYC).", "r²SCAN relaxation of the glass in our DFT code, 6 runs (127 atoms): 109 to 263 s each on 16 vCPUs (AMD EPYC, Intel Xeon).", "levels of the glass in our DFT code, once with HSE06 and twice with dielectric-dependent PBE0, 6 runs (127 atoms): 219 to 488 s each on 16 vCPUs (AMD EPYC, Intel Xeon)."]}